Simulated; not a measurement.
{"formula": "NdPO4", "space_group": "P2_1/c", "property": "relaxed structure and ground state", "method": {"name": "HSEsol", "program": "our DFT code", "in_general": "The crystal is relaxed with density functional theory in our DFT code, a plane-wave PAW code, using HSEsol, a hybrid of PBEsol with a quarter of exact exchange at short range, with spin. DFT starts from a learned potential's guess (PET-MAD or PET-OMat) where that lies near the starting structure, and from the starting structure too where the guess goes far. A few collinear magnetic orders are tried wherever a moment survives, and the relaxation keeps the starting symmetry unless such an order lowers it. All this is at 0 K, for perfectly ordered crystals, without zero-point energy, spin–orbit coupling, a Hubbard U or long-range dispersion forces. Here r²SCAN relaxes each crystal first and searches its magnetic orders. HSEsol then relaxes it again on a coarser k-mesh, and its energy is corrected to the usual mesh by the change that r²SCAN shows between the two. In HSE06, where we tested it, that leaves an error of about 2 meV per atom in an insulator, and up to 20 in a metal. Where both functionals give a crystal no moments and a gap of over 0.15 eV, and r²SCAN shows that the coarser mesh displaces its structure, that is corrected in the same way.", "caveats": ["Holding 4f in the core can leave false steps in formation energy against La and Lu, which keep it in the valence. We haven't measured them in HSEsol. A frozen 4f shell overstates the lanthanides' contraction. In our r²SCAN tests against measured cells, insulators' volumes were typically 2% too large with Pr or Nd and 1 to 2% too small with Dy to Tm, against 0.5% too large with Y, La or Lu.", "HSEsol keeps HSE06's screening length, which HSE06's authors chose partly by its agreement with 13 solids' measured band gaps, and this crystal may have been among them.", "Our PAW files hold the 4f electrons of Nd in the core, as those of a trivalent ion, so its 4f moments and levels are left out unless a method treats that shell by name."]}, "notes": ["Nd is calculated as trivalent, with its 4f electrons held in the core, so their moment and levels are left out. Its PAW file is pslibrary's, regenerated by Quantum ESPRESSO 7.5's atomic code with an added f projector that was set by agreement with VASP.", "Holding 4f in the core can leave false steps in formation energy against La and Lu, which keep it in the valence. We haven't measured them in HSEsol. A frozen 4f shell overstates the lanthanides' contraction. In our r²SCAN tests against measured cells, insulators' volumes were typically 2% too large with Pr or Nd and 1 to 2% too small with Dy to Tm, against 0.5% too large with Y, La or Lu."], "structure": {"cell": {"a": 6.356, "b": 6.927, "c": 8.074, "beta": 126.1}, "sites": [["Nd", "4e", 0.1833, 0.157, 0.2823], ["P", "4e", 0.309, 0.662, 0.1967], ["O", "4e", 0.1162, 0.6677, 0.618], ["O", "4e", 0.19, 0.5042, 0.2501], ["O", "4e", 0.3366, 0.6042, 0.0272], ["O", "4e", 0.4133, 0.2126, 0.1247]], "relaxed_in": "HSEsol", "starting_structure": "a measured one from the Crystallography Open Database", "before_relaxation": {"space_group": "P2_1/c", "cell": {"a": 6.405, "b": 6.95, "c": 8.123, "beta": 126.33}, "sites": [["Nd", "4e", 0.1823, 0.1581, 0.2818], ["P", "4e", 0.309, 0.6626, 0.1963], ["O", "4e", 0.1172, 0.6669, 0.6185], ["O", "4e", 0.1928, 0.5046, 0.2498], ["O", "4e", 0.3326, 0.604, 0.0253], ["O", "4e", 0.4122, 0.2153, 0.1249]]}}, "values": {"volume_Å3_per_atom": 11.96, "density_g_per_cm3": 5.53, "formation_energy_eV_per_atom": -3.23, "band_gap_eV": 7.53, "least_direct_gap_eV": 7.59, "magnetic_order_without_4f_moments": "none"}, "measured": ["Measured at an unlisted temperature: a = 6.405 Å, b = 6.950 Å, c = 8.123 Å and β = 126.33° (Ni et al., American Mineralogist 80, 21, 1995; COD 9001650). The relaxed volume is 1.4% smaller. In the measured cell, the relaxed fractional coordinates put every atom within 0.03 Å of its measured place."], "notes_on_the_results": {"notes": ["Relaxed NdPO₄: space group P2_1/c, 24 atoms in the primitive cell, 11.96 Å³ per atom, 5.53 g/cm³", "Neighbours: Nd has 9 O at 2.41 to 2.75 Å [1 more O at 3.19 Å]. P has 4 O (1 at 1.52, 2 at 1.53 and 1 at 1.54 Å). O1 has 1 P at 1.54 Å and 3 Nd (1 at 2.52, 1 at 2.61 and 1 at 2.75 Å). O2 has 1 P at 1.53 Å and 2 Nd at 2.42 and 2.47 Å. O3 has 1 P at 1.53 Å and 2 Nd at 2.42 and 2.51 Å. O4 has 1 P at 1.52 Å and 2 Nd at 2.41 and 2.47 Å.", "Formation energy: −3.230 eV per atom, from double hcp Nd (space group P6_3/mmc), black P (space group Cmce; measured enthalpies start from red P or else from white P, which lies higher) and O₂ molecules.", "Magnetism: no moments. Nd's 4f moment is left out, since its 4f electrons are held in the core.", "r²SCAN had relaxed the crystal to 12.28 Å³ per atom.", "Band gap (HSEsol): 7.53 eV, indirect, from the zone-boundary point k = (0.5, 0, 0) to Γ. The least direct gap is 7.59 eV, at Γ. On this structure r²SCAN's gap is 6.48 eV, and its least direct gap is 6.54 eV. Here k is in the reciprocal axes of the conventional cell."]}, "run_times": {"this_calculation": ["The learned potential PET-OMat, first guess at the structure, which DFT may not use (24 atoms): 10 s on 4 vCPUs (Intel Xeon).", "Our DFT code, r²SCAN single point, 2 runs (24 atoms): 5 s (12 k-points) and 32 s (36 k-points, spin-polarised) on 4 vCPUs (AMD EPYC).", "Our DFT code, r²SCAN single point, 2 runs (24 atoms): 6 s (144 k-points) and 10 s (126 k-points) on 16 vCPUs.", "Our DFT code, r²SCAN relaxation (24 atoms, 36 k-points, 7 steps): 28 s on 16 vCPUs (AMD EPYC).", "Our DFT code, HSEsol relaxation (24 atoms, 12 k-points, 6 steps): 5.8 min on 16 vCPUs (AMD EPYC).", "Our DFT code, r²SCAN single point with band energies (24 atoms, 36 k-points, bands at 98 k-points): 9 s on 16 vCPUs (AMD EPYC).", "Our DFT code, r²SCAN single point with band energies (24 atoms, 36 k-points, bands at 10 k-points): 13 s on 4 vCPUs (AMD EPYC).", "Our DFT code, HSEsol single point with band energies (24 atoms, 3×3×3 k-mesh, bands at 5 k-points): 83 s on 16 vCPUs (AMD EPYC).", "Together these used 2.2 vCPU-hours."]}}